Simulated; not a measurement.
{"formula": "V3CoNi2", "space_group": "P4/mmm", "property": "relaxed structure and formation energy", "method": {"name": "r²SCAN", "program": "dft", "known_error": "On magnetic metals in our tests, it missed measured formation enthalpies by 0.08 eV per atom and volumes by 2% on average. Its competing phases and elements may have used any of our builds. Put on one zero, their energies agreed within 0.13 meV per atom in nine of ten, but about one magnetic run in fifty ended in another state."}, "notes": ["A learned potential took the relaxation's first steps, and DFT finished it. No distortion of lower symmetry was looked for, except any that an order of spins or orbitals brings, so the crystal may be unstable against one.", "The hull is built from a list of measured and predicted phases of these elements, in the same method. Most of those were relaxed by a learned potential and then loosely by DFT, which in a few left the potential's cell as it was.", "In our tests the cohesive energies of 22 transition metals missed by 0.4 eV per atom on average, and a compound carries its elements' errors in proportion.", "The states at the Fermi level are averaged over about 0.1 eV.", "A label such as V1 counts that element's sites, in the structure's order.", "The formation energy is relative to bcc V, ferromagnetic fcc Co (lower in r²SCAN than its usual form) and ferromagnetic fcc Ni.", "Our list of phases has no other structure of this formula, so none was compared.", "r²SCAN puts the magnetic metals Cr, Fe and Co too low in energy beside many of their compounds, so one that has been made can seem unstable, most of all where that element is among its competing phases. In our tests, the formation energies of CoSb, Co₂P, Zr₂Co, HfCo₂, FeGe, FeSi and Cr₃Si lay about 0.1 to 0.2 eV per atom above measured ones, but those of Pt's alloys with Cr or Fe (CrPt₃, FePt, FePt₃ and Fe₃Pt) lay about as far below.", "r²SCAN can give a metal moments that are too large, or that the real one lacks, and can choose the wrong order."], "values": {"formation_energy_eV_per_atom": -0.133, "energy_above_hull_meV_per_atom": 59, "cohesive_energy_eV_per_atom": 4.81, "band_gap_eV": 0.0, "states_at_fermi_level_per_eV_per_atom": 0.95, "unenhanced_sommerfeld_coefficient_mJ_per_K2_per_mol_of_atoms": 2.23, "density_g_per_cm3": 7.85, "volume_Å3_per_atom": 11.6, "magnetic_order": "antiferromagnetic", "kind_of_order_is_decided_in_this_method": true, "net_moment_μB_per_formula_unit": 0.0, "dimensions_of_bonding": 3, "is_polar": false, "nearest_neighbours_Å": {"V–Co": 2.51, "Ni–Ni": 2.53, "V–V": 2.53}, "neighbours": {"V1": "4 V at 2.53 Å and 8 Ni at 2.56 Å [cuboctahedron]", "V2": "4 Co at 2.51 Å, 4 V at 2.53 Å and 4 Ni at 2.58 Å [cuboctahedron]", "Co": "8 V at 2.51 Å and 4 Co at 2.53 Å [cuboctahedron]", "Ni": "4 Ni at 2.53 Å and 8 V (4 at 2.56 and 4 at 2.58 Å) [cuboctahedron]"}, "shortest_distances_of_other_pairs_Å": {"Co–Ni": 3.62}, "lowest_mixture_of_other_formulas": [{"formula": "VNi2", "space_group": "Immm", "share_of_atoms": 0.5, "formation_energy_eV_per_atom": -0.226, "structure_is_from": "the Materials Project"}, {"formula": "V3Co", "space_group": "Pm-3n", "share_of_atoms": 0.333, "formation_energy_eV_per_atom": -0.16, "structure_is_from": "the Materials Project"}, {"formula": "VCo", "space_group": "Pm-3m", "share_of_atoms": 0.167, "formation_energy_eV_per_atom": -0.155, "structure_is_from": "the Materials Project"}], "energy_above_that_mixture_meV_per_atom": 59}, "structure": {"cell": {"a": 2.527, "c": 10.897}, "sites": [["V", "1a", 0, 0, 0], ["V", "2g", 0, 0, 0.3388], ["Co", "1d", 0.5, 0.5, 0.5], ["Ni", "2h", 0.5, 0.5, 0.168]], "relaxed_in": "r²SCAN", "before_relaxation": {"source": "a calculated one from the Alexandria database", "space_group": "P4/mmm", "cell": {"a": 2.538, "c": 11.02}, "sites": [["V", "1a", 0, 0, 0], ["V", "2g", 0, 0, 0.3397], ["Co", "1d", 0.5, 0.5, 0.5], ["Ni", "2h", 0.5, 0.5, 0.1681]]}}, "run_times": {"relaxation_and_ground_state": ["The learned potential PET-OMat, first guess at the structure, which DFT may not use (6 atoms): 9 s on 4 vCPUs (AMD EPYC).", "r²SCAN single point, 14 runs: from 7 s (6 atoms, 676 k-points, light settings) to 70 s (12 atoms, 324 k-points, spin-polarised, light settings) on 4 vCPUs, summing to 3.8 min.", "r²SCAN single point, 3 runs (12 atoms, spin-polarised): from 10 s (392 k-points, light settings) to 58 s (384 k-points, light settings) on 16 vCPUs, summing to 1.8 min.", "r²SCAN relaxation, 2 runs (6 atoms, 576 k-points): 18 s (6 steps) and 28 s (5 steps) on 4 vCPUs (Intel Xeon).", "r²SCAN relaxation (12 atoms, 288 k-points, spin-polarised, 6 steps): 58 s on 16 vCPUs (Intel Xeon).", "r²SCAN single point with band energies (12 atoms, 675 k-points, bands at 157 k-points, spin-polarised): 1.7 min on 16 vCPUs (Intel Xeon).", "Together these used 91 vCPU-minutes."]}}